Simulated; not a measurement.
{"formula": "Nb2CrFe", "space_group": "Fm-3m", "property": "plasma frequency and Fermi velocity", "method": {"name": "r²SCAN", "program": "The DFT code and BoltzTraP2 26.3.1", "known_error": "In our tests on 28 metals, its plasma frequencies missed the measured ones by 13% in the median and were mostly too high, most of all in the magnets Fe and FeSn, at 1.7 and 2.6 times the measured."}, "notes": ["BoltzTraP2 interpolated the bands from 2783 irreducible k-points. The sums over the Fermi surface are at 300 K, without spin–orbit coupling. The plasma frequency is Drude's, unscreened. All electrons are taken to have one mean free path λ, which isn't calculated. Correlations that make electrons heavier are left out.", "These are the figures of the magnetic order that is given, and can change much with that order.", "The remaining notes are on the crystal's structure and ground state.", "r²SCAN puts the magnetic metals Cr, Fe and Co too low in energy beside many of their compounds, so one that has been made can seem unstable, most of all where that element is among its competing phases.", "r²SCAN can give a metal moments that are too large, or that the real one lacks, and can choose the wrong order."], "values": {"plasma_frequency_eV": 3.93, "rms_fermi_velocity_1e5_m_per_s": 4.31, "resistivity_times_mean_free_path_1e-16_ohm_m2": 15.5}, "structure": {"cell": {"a": 6.141}, "sites": [["Nb", "8c", 0.25, 0.25, 0.25], ["Cr", "4a", 0, 0, 0], ["Fe", "4b", 0.5, 0.5, 0.5]], "relaxed_in": "r²SCAN", "starting_structure": "a calculated one from the Alexandria database"}, "ground_state": {"method": "r²SCAN", "program": "dft", "energy_above_hull_meV_per_atom": 132, "magnetic_order": "antiferromagnetic"}, "notes_on_the_results": {"notes": ["On their own k-mesh, these sums have 0.46 states per eV and atom at the Fermi level."]}, "run_times": {"this_property": ["r²SCAN single point with band energies, 13 runs (8 atoms, 768 k-points, spin-polarised): from 8 s (bands at 75 k-points) to 56 s (bands at 528 k-points) on 16 vCPUs, summing to 5.0 min.", "BoltzTraP2, band interpolation and Boltzmann transport, 5 runs (8 atoms, 16 bands): from 6 s (75 irreducible k-points) to 95 s (2,783 irreducible k-points) on 4 vCPUs, summing to 2.5 min.", "Together these used 91 vCPU-minutes."]}}